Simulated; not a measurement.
{"formula": "Mn4CoPt15", "space_group": "P4/mmm", "property": "magnetocrystalline anisotropy and orbital moments", "method": {"name": "r²SCAN with spin–orbit coupling, in the projected form, by second variation, summed by tetrahedra", "program": "dft", "known_error": "On 20 ferromagnetic metals in our tests, given their measured structures and orders, it had the measured easy direction for 16 and the anisotropy constant within a factor of two for 10, but another order can reverse its sign. r²SCAN has no unique form for spins that can tilt. On 60 random magnets with small cells, in the DFT code but with smearing, older PAW data and coarser k-meshes, the spin–orbit part in its multicollinear form, which we trust less, differed from the projected form's by a median of 21%, and had the other sign for 6. In the projected form, second variation came within 10% of self-consistent runs for 56 of the 58 of those that had both."}, "notes": ["The anisotropy field is 2K/M, the magnetic hardness is √(K/μ₀M²), and the bound on the energy product is for a coercivity as large as that field.", "With so heavy an element, second variation can be a third off a self-consistent result.", "The anisotropy is for 0 K, and includes the dipolar energy. We haven't tested the orbital moments against measurements.", "An element's sites are numbered as they come in the structure.", "The remaining notes are on the crystal's structure and ground state.", "r²SCAN puts the magnetic metals Cr, Fe and Co too low in energy beside many of their compounds, so one that has been made can seem unstable, most of all where that element is among its competing phases.", "r²SCAN can give a metal moments that are too large, or that the real one lacks, and can choose the wrong order."], "structure": {"cell": {"a": 3.897, "c": 19.562}, "sites": [["Mn", "2g", 0, 0, 0.1997], ["Mn", "2g", 0, 0, 0.3997], ["Co", "1a", 0, 0, 0], ["Pt", "1c", 0.5, 0.5, 0], ["Pt", "2e", 0, 0.5, 0.5], ["Pt", "2h", 0.5, 0.5, 0.1988], ["Pt", "2h", 0.5, 0.5, 0.3996], ["Pt", "4i", 0, 0.5, 0.0981], ["Pt", "4i", 0, 0.5, 0.2994]], "relaxed_in": "r²SCAN", "starting_structure": "a guess, made by putting other elements into another crystal's structure, and relaxing or resizing it with learned potentials"}, "values": {"anisotropy_constant_MJ_per_m3": 0.43, "anisotropy_energy_meV_per_magnetic_atom": 0.16, "easy_axis": "c", "direction_is_clear_of_the_k_point_error": true, "anisotropy_field_T": 1.3, "magnetic_hardness_parameter": 0.86, "bound_on_the_energy_product_kJ_per_m3": 146, "spin_magnetisation_T": 0.86, "orbital_moments_μB": {"spins along c": {"Mn1": 0.022, "Mn2": 0.021, "Co": 0.064, "Pt1": 0.094, "Pt2": 0.019, "Pt3": 0.035, "Pt4": 0.027, "Pt5": 0.04, "Pt6": 0.02}, "spins along a": {"Mn1": 0.025, "Mn2": 0.021, "Co": 0.07, "Pt1": 0.063, "Pt2": 0.023, "Pt3": 0.03, "Pt4": 0.021, "Pt5": 0.041, "Pt6": 0.026}}}, "ground_state": {"method": "r²SCAN", "program": "dft", "energy_above_hull_meV_per_atom": 2, "magnetic_order": "ferromagnetic"}, "notes_on_the_results": {"notes": ["Spin–orbit coupling is added to the collinear state by second variation. In r²SCAN the spin moments within atomic spheres are Mn1 4.08, Mn2 4.06, Co 2.36, Pt1 0.27, Pt2 0.21, Pt3 0.25, Pt4 0.22, Pt5 0.26, Pt6 0.22 μB. The magnetic atoms are taken to be those of Mn1, Mn2 and Co.", "The easy axis is c. Spins at right angles to it, along a, cost 0.160 meV per magnetic atom more, so K = 0.43 MJ/m³, to within about 0.09 from the k-points and how they are summed.", "In meV per magnetic atom, the energy along a less that along c is made of +0.215 from spin–orbit coupling in second variation with smearing, −0.051 from removing the smearing and −0.004 from the dipolar fields between the atoms (without a sample's shape). Half the change in each element's spin–orbit energy is Mn +0.010, Co −0.038, Pt +0.202. That splits what two elements cause together equally between them, and would add up to the first part if second order were exact.", "Orbital moments are means over a site's atoms, projected on orthogonalised (Löwdin) atomic orbitals, in second variation, and positive where parallel to the atom's spin.", "The dipolar part is summed over the spin density of the run without spin–orbit coupling. It leaves out each atom's field on itself, taking an atom to be all the points that lie nearest to it.", "In its projected form, r²SCAN sees the spin density only along the direction that is being tested, so a tilt of the spins away from that direction has no exchange field.", "The finest k-mesh has 4,374 points. The directions' energies are summed on it by tetrahedra, which have no smearing but converge more slowly with the k-mesh. The density, the spin and orbital moments and the elements' shares have a Gaussian smearing of 0.1 eV. The PAW data and the cutoff, of 627 eV, are the defaults of the DFT code."]}, "run_times": {"this_property": ["r²SCAN single point (20 atoms, 162 k-points, spin-polarised): 3.0 min on 8 vCPUs (Intel Xeon).", "NumPy and SciPy, dipolar sum over the spin density: 26 s on 8 vCPUs (Intel Xeon).", "r²SCAN single point with force-theorem magnetic anisotropy, continued from the converged state, 3 runs (20 atoms, 162 k-points, spin-polarised): from 6.8 min to 44 min (4,374-point k-mesh for the non-self-consistent bands) on 8 vCPUs (Intel Xeon), summing to 70 min.", "Together these used 9.8 vCPU-hours."]}}